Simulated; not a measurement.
{"formula": "Y2AlSi2", "space_group": "Immm", "property": "electric field gradients and quadrupole couplings", "method": {"name": "r²SCAN", "program": "dft", "known_error": "In our tests on 74 crystals, 83 quadrupole couplings of various elements lay typically 10% from the measured ones, and within 25% four times in five, though small ones can be far off."}, "notes": ["The gradients are for atoms at rest. Vzz is the tensor's principal value of largest size. A coupling is the size of eQVzz/h, for the isotope's tabulated quadrupole moment Q (Stone, IAEA, INDC(NDS)-0833, 2021)."], "caution": "Some of these results are doubtful; see the notes after them.", "values": {"sites": {"Y": {"Vzz_1e21_V_per_m2": -1.76, "asymmetry": 0.61}, "Al": {"Vzz_1e21_V_per_m2": -1.76, "asymmetry": 0.31, "Vzz_axis": "along c", "isotope": "27Al", "quadrupole_coupling_size_MHz": 6.25, "highest_NQR_line_MHz": 1.84}, "Si": {"Vzz_1e21_V_per_m2": 3.39, "asymmetry": 0.83}}}, "structure": {"cell": {"a": 4.082, "b": 5.698, "c": 8.751}, "sites": [["Y", "4i", 0, 0, 0.2899], ["Al", "2b", 0, 0.5, 0.5], ["Si", "4g", 0, 0.2899, 0]], "relaxed_in": "r²SCAN", "starting_structure": "a measured one from the Crystallography Open Database"}, "ground_state": {"method": "r²SCAN", "program": "dft", "energy_above_hull_meV_per_atom": 0, "magnetic_order": "none"}, "notes_on_the_results": {"notes": ["By Löwdin's projections, Al's p orbital along the axis of Vzz holds 0.94 electrons, and the two across it 0.67 each on average. These counts move charge from anions to cations, so they compare only between sites with like neighbours, and to about 0.03 electron. They can explain a change of tens of percent in a gradient, but no smaller one.", "At Y and Si, a coarser mesh of k-points may change the gradient by up to a quarter, or by 0.04 × 10²¹ V/m² where it is small.", "Where the asymmetry is near 1, Vzz's sign and axis say little."]}, "run_times": {"this_property": ["r²SCAN single point with electric field gradients (5 atoms, 4,000 k-points): 6 s on 16 vCPUs (AMD EPYC).", "r²SCAN single point with electric field gradients (5 atoms, 1,944 k-points): 17 s on 4 vCPUs (Intel Xeon).", "r²SCAN single point (5 atoms, 864 k-points): 12 s on 4 vCPUs (Intel Xeon).", "Together these used 3.5 vCPU-minutes."]}}